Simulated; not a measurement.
{"material": "TiGa3", "structure_type": "space group I4/mmm", "space_group": "I4/mmm (139)", "method": "Plane-wave PAW DFT, on a perfect, fully ordered crystal. r²SCAN, PBEsol and RPBE each relaxed it at 0 K within its space group, and searched its primitive cell for a lower electronic or magnetic state. Each keeps its own lattice. The main method is r²SCAN, whose lattice and moments any further method takes, with no such search. Spin–orbit coupling is left out unless it's named. The linearised Boltzmann equation was solved with harmonic phonons and their couplings from density-functional perturbation theory. It leaves out thermal expansion, anharmonicity, defects, and scattering by other electrons or by spins. A mean resistivity is that of the mean conductivity. A mean free path is the Fermi surface's ρλ over the resistivity, unless it's weighted by the current.", "lab_check": "This method missed its lab check. At room temperature the main method differed from the measured phonon-limited resistivities of 10 compounds by a factor of 1.6 on average (7 too low). Studies of one compound can differ by 70%. It differed from 16 less certain values, most of which include defects' resistance, by a factor of 1.9 on average (15 too low).", "conventional_cell_by_method": {"r²SCAN": {"a_A": 3.7616, "c_A": 8.7313}, "PBEsol": {"a_A": 3.7466, "c_A": 8.6763}, "RPBE": {"a_A": 3.8401, "c_A": 8.9017}}, "primitive_cell_in_r²SCAN": {"vectors_A": [[-1.8808, 1.8808, 4.3657], [1.8808, -1.8808, 4.3657], [1.8808, 1.8808, -4.3657]], "fractional_sites": [["Ti", 0.0, 0.0, 0.0], ["Ga", 0.5, 0.5, 0.0], ["Ga", 0.75, 0.25, 0.5], ["Ga", 0.25, 0.75, 0.5]]}, "by_method": {"r²SCAN": {"resistivity_uohm_cm": {"295 K": {"along a": 11.4, "along c": 12.7, "mean": 11.8}, "373 K": {"along a": 14.8, "along c": 16.4, "mean": 15.3}, "673 K": {"along a": 27.7, "along c": 30.6, "mean": 28.6}}, "at_295_K": {"mean_free_path_nm": {"along a": 12.3, "along c": 11.9}, "current_weighted_mean_free_path_nm": {"along a": 13.0, "along c": 12.4}}, "on_the_0_K_Fermi_surface": {"electron_phonon_coupling": 0.232, "transport_coupling": {"along a": 0.258, "along c": 0.23}, "log_mean_phonon_meV": 18.8, "squared_plasma_energy_eV2": {"along a": 24.8, "along c": 20.2}}}, "PBEsol": {"resistivity_uohm_cm": {"295 K": {"along a": 11.1, "along c": 12.4, "mean": 11.5}, "373 K": {"along a": 14.4, "along c": 16.1, "mean": 14.9}, "673 K": {"along a": 27.1, "along c": 30.1, "mean": 28.0}}, "at_295_K": {"mean_free_path_nm": {"along a": 12.5, "along c": 12.2}, "current_weighted_mean_free_path_nm": {"along a": 13.3, "along c": 12.7}}, "on_the_0_K_Fermi_surface": {"electron_phonon_coupling": 0.211, "transport_coupling": {"along a": 0.235, "along c": 0.209}, "log_mean_phonon_meV": 19.1, "squared_plasma_energy_eV2": {"along a": 23.2, "along c": 18.7}}}, "RPBE": {"resistivity_uohm_cm": {"295 K": {"along a": 13.3, "along c": 14.9, "mean": 13.8}, "373 K": {"along a": 17.2, "along c": 19.3, "mean": 17.8}, "673 K": {"along a": 32.2, "along c": 35.9, "mean": 33.3}}, "at_295_K": {"mean_free_path_nm": {"along a": 10.8, "along c": 10.6}, "current_weighted_mean_free_path_nm": {"along a": 11.5, "along c": 11.0}}, "on_the_0_K_Fermi_surface": {"electron_phonon_coupling": 0.231, "transport_coupling": {"along a": 0.257, "along c": 0.228}, "log_mean_phonon_meV": 17.4, "squared_plasma_energy_eV2": {"along a": 21.4, "along c": 17.1}}}}, "mean_resistivity_at_295_K": {"range_across_methods_as_percent_of_their_mean": 19.0, "over_copper's_in_the_same_functional": {"r²SCAN": 7.1, "PBEsol": 7.09, "RPBE": 7.39}}, "convergence_in_r²SCAN_at_295_K": {"meshes": {"electrons": [20, 20, 20], "phonons": [4, 4, 4], "scattering": [16, 16, 16]}, "compared_with": "only a scattering mesh of half the divisions", "largest_change_of_the_resistivity_along_an_axis_percent": -0.3}, "run_times": ["r²SCAN relaxation of the crystal, with a search for lower electronic states, in the DFT code (4 atoms): 289 s on 32 vCPUs (Intel Xeon).", "PBEsol relaxation of the crystal, with a search for lower electronic states, in the DFT code (4 atoms): 376 s on 32 vCPUs (Intel Xeon).", "RPBE relaxation of the crystal, with a search for lower electronic states, in the DFT code (4 atoms): 381 s on 32 vCPUs (Intel Xeon).", "r²SCAN phonons and phonon-limited resistivity, in the DFT code, 2 runs (4 atoms): 589 to 1,608 s each on 32 vCPUs (AMD EPYC, AMD EPYC 9755).", "PBEsol phonons and phonon-limited resistivity, in the DFT code, 2 runs (4 atoms): 828 to 1,350 s each on 32 vCPUs (Intel Xeon).", "RPBE phonons and phonon-limited resistivity, in the DFT code, 2 runs (4 atoms): 1,309 to 1,866 s each on 32 vCPUs (Intel Xeon)."]}